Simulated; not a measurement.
{"formula": "In7AlP8", "space_group": "F-43m", "property": "orbital make-up of the electronic states", "method": {"name": "r²SCAN+rVV10, with Löwdin's projections of the states", "program": "our DFT code", "known_error": "In our tests on 61 crystals, our DFT code and VASP agreed within 0.05 eV on a centre and 1 point on a share nine times in ten, but another choice of orbitals often changes a share by 10 to 60% of itself, and typically moves a centre by 0.1 eV, or by 0.3 for an early metal's d and 0.7 for a metal's p."}, "notes": ["Our DFT code projects the states on free atoms' orbitals, made orthogonal by Löwdin's method, and our own script averages over energy, so counts and shares are approximate.", "A shell's centre is the mean energy of the middle 80% of its filled states, over all its element's atoms, and its marks are the means around their 10% and 90% points. Its count includes its share of the bonds, so a formally empty shell has one too.", "Energies are from the valence-band top, and states are counted down to −17 eV. A shell may have gaps between its marks, so its centre is a mean and needn't be a level. Weight in a distant band can pull a mark far out, and the centre too.", "The shares of the highest filled and the lowest empty state are means over any states that are degenerate with them. Those within 0.3 eV can differ, since a flatter band nearby can outweigh that state.", "These states are calculated without spin–orbit coupling, which would split In 5p.", "The remaining notes are on the crystal's structure and ground state.", "The gap in r²SCAN+rVV10 is typically 20 to 30% too narrow, by our tests."], "caution": "Some of these results are doubtful; see the notes after them.", "structure": {"cell": {"a": 11.663}, "sites": [["In", "4a", 0, 0, 0], ["In", "24g", 0.0006, 0.25, 0.25], ["Al", "4b", 0.5, 0.5, 0.5], ["P", "16e", 0.3806, 0.3806, 0.3806], ["P", "16e", 0.875, 0.875, 0.875]], "relaxed_in": "r²SCAN+rVV10", "starting_structure": "an ordered model of a disordered alloy, made by putting other elements into a structure from the Materials Project or the Crystallography Open Database and relaxing it with the learned potential PET-OMat"}, "values": {"filled_shells": {"In 5s": {"electrons_per_atom": 1.0, "centre_eV": -6.02, "lower_mark_eV": -10.8, "upper_mark_eV": -3.1}, "In 5p": {"electrons_per_atom": 1.7, "centre_eV": null, "lower_mark_eV": null, "upper_mark_eV": -1.1}, "Al 3p": {"electrons_per_atom": 1.7, "centre_eV": null, "lower_mark_eV": null, "upper_mark_eV": -1.7}, "P 3p": {"electrons_per_atom": 3.9, "centre_eV": -2.57, "lower_mark_eV": -5.5, "upper_mark_eV": -0.8}}, "shares_within_0.3_eV_of_the_valence_band_top_percent": {"P 3p": 86, "In 5p": 10, "the rest": 3}, "shares_within_0.3_eV_of_the_conduction_band_bottom_percent": {"In 5s": 44, "P 3p": 9, "In 5p": 5, "Al 3p": 1, "the rest": 42}, "shares_of_the_highest_filled_state_percent": {"P 3p": 89, "In 5p": 7, "the rest": 3}, "shares_of_the_lowest_empty_state_percent": {"In 5s": 51, "P 3p": 1, "the rest": 48}}, "ground_state": {"method": "r²SCAN+rVV10", "program": "our DFT code", "energy_above_hull_meV_per_atom": 9, "magnetic_order": "none"}, "notes_on_the_results": {"notes": ["Part of In 5p lies far down, among the s bands, which pull its lower mark down to −10.4 eV, and can pull its centre too, which comes out at −4.24 eV, so neither is given as a value.", "Part of Al 3p lies far down, among the s bands, which pull its lower mark down to −10.4 eV, and can pull its centre too, which comes out at −4.76 eV, so neither is given as a value.", "The rest of the states lies in shells that aren't named, such as most elements' outer s, or in no orbital, as between the atoms. At the conduction-band bottom it is so large that the named shells are a poor description."]}, "run_times": {"this_property": ["Our DFT code, r²SCAN+rVV10 single point with density of states (16 atoms, 4×4×4 k-mesh, 9×9×9 k-mesh for the density of states): 24 s on 16 vCPUs (AMD EPYC)."]}}